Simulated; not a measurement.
{"formula": "InCr5S8", "space_group": "P1", "property": "Bader charges", "method": {"name": "r²SCAN, with Bader's analysis of the density", "program": "our DFT code", "known_error": "In our tests on over 100 crystals, our DFT code's and VASP's mean charges of an element differed by 0.01 e in the median, and by about 0.3 e at most, in perchlorates, where our DFT code's match a calculation with all the electrons."}, "notes": ["Sites are numbered by element in the order of the structure's list, and are given only where an element's atoms differ by 0.05 e or more.", "A Bader charge is not an oxidation state: in a salt it's usually smaller, and in an alloy it also counts how the atoms share the space.", "Our own script averages the atoms' charges, and gives any maximum of the density on a bond between two like atoms of a non-metal or metalloid to those atoms.", "The remaining notes are on the crystal's structure and ground state.", "r²SCAN can choose the wrong magnetic order, or give one to a crystal that really has none."], "caution": "The crystal's structure or ground state is in some doubt; see the notes after the results.", "values": {"mean_charges_e": {"In": 0.73, "Cr": 1.39, "S": -0.96}, "charges_of_unlike_sites_e": {"S1": -1.05, "S2": -0.9, "S3": -0.93, "S4": -0.93, "S5": -0.9, "S6": -1.05, "S7": -0.97, "S8": -0.97}, "mean_basin_volumes_Å3": {"In": 27.9, "Cr": 9.5, "S": 22.8}}, "structure": {"cell": {"a": 3.415, "b": 8.715, "c": 9.117, "alpha": 75.19, "beta": 79.32, "gamma": 89.78}, "sites": [["In", "1a", 0, 0, 0], ["Cr", "1a", 0.2699, 0.4996, 0.9998], ["Cr", "1a", 0.5504, 0.1656, 0.411], ["Cr", "1a", 0.5953, 0.5172, 0.3166], ["Cr", "1a", 0.9054, 0.482, 0.6835], ["Cr", "1a", 0.9489, 0.8335, 0.589], ["S", "1a", 0.0134, 0.3421, 0.4802], ["S", "1a", 0.086, 0.0107, 0.3397], ["S", "1a", 0.1656, 0.6711, 0.1706], ["S", "1a", 0.3355, 0.3279, 0.8293], ["S", "1a", 0.4127, 0.9886, 0.6603], ["S", "1a", 0.486, 0.657, 0.5198], ["S", "1a", 0.6924, 0.3446, 0.1524], ["S", "1a", 0.8405, 0.6546, 0.8474]], "relaxed_in": "r²SCAN", "starting_structure": "a calculated one from the Materials Project"}, "ground_state": {"method": "r²SCAN", "program": "our DFT code", "energy_above_hull_meV_per_atom": 0, "magnetic_order": "antiferromagnetic"}, "notes_on_the_results": {"notes": ["The remaining notes are on the crystal's structure and ground state.", "The crystal's structure is within 0.1 Å of space group C2.", "The crystal's relaxation began in space group Cm with 14 atoms in the primitive cell, and didn't keep that symmetry.", "In rougher runs, whose k-points may differ, another magnetic order lies only 1.4 meV per Cr above the one that is given, and has a gap in r²SCAN that is about 0.4 eV narrower.", "Without a U, the gap in r²SCAN of a compound with moments on an open d shell can be several times too narrow."]}, "run_times": {"this_property": ["Our DFT code, r²SCAN single point with Bader charges (28 atoms, 96 k-points, spin-polarised): 2.5 min on 16 vCPUs (AMD EPYC)."]}}